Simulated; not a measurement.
{"formula": "Ag2SnSeS2", "space_group": "Cmc2_1", "property": "point defect", "of": {"defect": "Se vacancy"}, "method": {"name": "HSE06 supercell at one k-point, with the atoms held where r²SCAN+rVV10 left them after a search in PBEsol, and corrected for its size", "program": "VASP 6.6.1, with our DFT code for the band gap and the permittivities, and pydefect 0.10.1 for the correction", "known_error": "Seven anion vacancies' levels were 0.5 eV from measured ones on average."}, "notes": ["Charges from +2 to −2 were calculated, in a supercell of 48 atoms whose images lie 9.9 Å apart. There, at one mean-value k-point, away from Γ, VASP relaxed twelve defect structures with PBEsol, and then, with r²SCAN+rVV10, the best at each charge that the defect held. A relaxation stops, often at its first step in the second functional, once it is predicted to gain under 4 meV more in the first or 8 meV in the second, and that gain is counted. One that runs out of steps may have up to 50 meV left. The size correction (after Kumagai and Oba) uses a static permittivity of 9.7 to 12.4 by axis, from our DFT code's perturbation theory with r²SCAN. That functional gives this crystal a direct gap of only 0.46 eV, so the permittivity is a rough one, from a coarse k-mesh that avoids the points of high symmetry.", "VASP then ran HSE06 on three of the defect's structures and on the perfect cell, with the atoms held. Those are the states that were stable in r²SCAN or might become so, and the hybrid hasn't tested any other charge. The valence-band top is the perfect cell's highest level, moved by r²SCAN's step from its k-point to the true top, and the gap of 1.0 eV is HSE06's by our DFT code. These values leave out spin–orbit coupling, which hardly changes the ground state's gap.", "The remaining notes are on the crystal's structure and ground state.", "r²SCAN+rVV10 puts Cu's and Ag's filled d levels too high, so such a compound's gap is typically 0.6 to 1.1 eV too narrow, and can close."], "caution": "Some of these results are doubtful; see the notes after them.", "values": {"host_band_gap_eV": 1.04, "stable_charges": [0, -1], "further_charges_may_be_stable": true, "transition_levels": [{"charges": "0/-1", "above_valence_band_eV": 0.84, "below_conduction_band_eV": 0.2}]}, "structure": {"cell": {"a": 12.276, "b": 7.176, "c": 6.844}, "sites": [["Ag", "8b", 0.174, 0.1447, 0], ["Sn", "4a", 0, 0.3287, 0.4623], ["Se", "4a", 0, 0.3275, 0.8449], ["S", "8b", 0.164, 0.1797, 0.3644]], "relaxed_in": "r²SCAN+rVV10", "starting_structure": "a calculated one from the Alexandria database"}, "ground_state": {"method": "r²SCAN+rVV10", "program": "our DFT code", "energy_above_hull_meV_per_atom": 40, "magnetic_order": "none"}, "repeats": [{"of": "the study of a defect in HSE06", "report": ["Our DFT code repeated one HSE06 run for each charge that counts, on the structure that was picked from VASP's runs, with its own PAW files. Counting from the valence-band top, it has (0/−1) at 0.83 eV (0.84 eV). VASP's values are in brackets. The gap, the step from the supercell's k-point to the true valence-band top and the permittivity weren't repeated. Our DFT code's orbitals weren't examined, so VASP's runs decide which states count.", "VASP finds no donor level, and the states that our DFT code repeated give none."], "run_times": {"this_calculation": ["Our DFT code, HSE06 single point, 4 runs (1 k-point): from 68 s (47 atoms, charged cell) to 2.4 min (47 atoms, spin-polarised, charged cell) on 16 vCPUs (Intel Xeon), summing to 6.2 min.", "pydefect, finite-size charge corrections, 2 runs: 2 s each on 4 vCPUs (AMD EPYC).", "Our DFT code, r²SCAN+rVV10 single point with band energies (12 atoms, 64 k-points, bands at 26 k-points): 50 s on 4 vCPUs (Intel Xeon).", "Together these used 1.7 vCPU-hours."]}}], "notes_on_the_results": {"notes": ["As the Fermi level rises through the gap, the defect's charge goes from 0 to −1. (0/−1) lies 0.84 eV above the valence-band top and 0.20 eV below the conduction-band bottom. No positive state was found to be stable in the gap.", "Counting from the valence-band top, the study from r²SCAN+rVV10's energies, in the same gap, has (0/−1) at 0.83 eV.", "At a charge of 0, its 2 nearest Sn (at first 2.61 Å away) move about 0.4 Å inwards, and its 2 nearest Ag (at first 2.72 Å away) move about 0.5 Å outwards. At a charge of −1, with one unpaired electron and 49% of the atoms' spin on two Sn and one Se, its 2 nearest Sn (at first 2.61 Å away) move about 0.45 Å inwards, and its 2 nearest Ag (at first 2.72 Å away) move about 0.45 Å outwards.", "The study in r²SCAN has these doubts, which the hybrid hasn't tested. With the Fermi level at the valence-band top, S on Se's site and a distant vacancy of S together cost 0.7 eV less, so there this vacancy may turn into such a pair."]}, "run_times": {"this_property": ["Our DFT code, r²SCAN single point, 2 runs (12 atoms): 15 s (36 k-points) and 34 s (128 k-points) on 4 vCPUs (AMD EPYC).", "Our DFT code, r²SCAN single point with band energies (12 atoms, 96 k-points, bands at 92 k-points): 16 s on 16 vCPUs (AMD EPYC).", "Our DFT code, r²SCAN single point with band energies (12 atoms, 96 k-points, bands at 4 k-points): 20 s on 4 vCPUs (AMD EPYC).", "Our DFT code, HSE06 single point with band energies (12 atoms, 64 k-points, bands at 1 k-point): 2.4 min on 16 vCPUs (Intel Xeon).", "Our DFT code, r²SCAN single point with band energies (12 atoms, 64 k-points, bands at 4 k-points): 34 s on 4 vCPUs (Intel Xeon).", "Our DFT code, r²SCAN DFPT permittivity and Born charges with their ground state (12 atoms, 36 k-points): 4.0 min on 16 vCPUs (Intel Xeon).", "Our DFT code, r²SCAN DFPT Γ-point phonons with their ground state (12 atoms, 36 k-points): 17 min on 16 vCPUs (Intel Xeon).", "pydefect, finite-size charge corrections, 13 runs: 2 to 3 s each on 4 vCPUs, summing to 27 s.", "Its runs, timed or not, include those on the perfect crystal, and the semilocal search for the defect's structures."]}}